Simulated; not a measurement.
{"formula": "CaY2S4", "space_group": "Pnma", "property": "point defect", "of": {"defect": "N on S's site", "site": ["S", "4c", 0.4672, 0.25, 0.1173]}, "method": {"name": "HSE06 supercell at one k-point, with the atoms held where r²SCAN left them after a search in PBEsol, and corrected for its size", "program": "VASP 6.6.1, with our DFT code for the band gap and the permittivities, and pydefect 0.10.1 for the correction", "known_error": "Only two deep acceptors' levels were checked, which were 0.06 and 0.13 eV deeper than measured; it binds localised holes less deeply than our study in r²SCAN, by up to 2 eV in the widest gaps."}, "notes": ["Only the nearest neighbours are listed, so longer bonds may be left out.", "The remaining notes are on the crystal's structure and ground state.", "The gap in r²SCAN is typically 20 to 30% too narrow, by our tests."], "caution": "Some of these results are doubtful; see the notes after them.", "values": {"host_band_gap_eV": 2.47, "stable_charges": null, "transition_levels": [{"charges": "+2/-1", "above_valence_band_eV": null, "below_conduction_band_eV": null}]}, "structure": {"cell": {"a": 12.997, "b": 3.898, "c": 13.133}, "sites": [["Ca", "4c", 0.1298, 0.25, 0.0819], ["Y", "4c", 0.3541, 0.25, 0.2967], ["Y", "4c", 0.3917, 0.25, 0.9168], ["S", "4c", 0.0288, 0.25, 0.8824], ["S", "4c", 0.2442, 0.25, 0.4744], ["S", "4c", 0.2821, 0.25, 0.737], ["S", "4c", 0.4672, 0.25, 0.1173]], "relaxed_in": "r²SCAN", "starting_structure": "a calculated one from the Materials Project"}, "ground_state": {"method": "r²SCAN", "program": "our DFT code", "energy_above_hull_meV_per_atom": 0, "magnetic_order": "none"}, "notes_on_the_results": {"notes": ["Charges from +3 to −1 were calculated, in a supercell of 84 atoms whose images lie 11.7 Å apart. There, at one mean-value k-point, away from Γ, VASP relaxed 18 defect structures with PBEsol, and then, with r²SCAN, the best at each charge that the defect held. A relaxation stops, often at its first step in the second functional, once it is predicted to gain under 4 meV more in the first or 8 meV in the second, and that gain is counted. One that runs out of steps may have up to 50 meV left. The size correction (after Kumagai and Oba) uses a static permittivity of 14.3 to 15.5 by axis. Of three sites it is on the one that is lowest at a charge of −1, by 0.19 and 0.73 eV in PBEsol. Its other charges were started only there, and on another site its levels may differ. Of the four sites that S has, only three were calculated.", "VASP then ran HSE06 on four of the defect's structures and on the perfect cell, with the atoms held. Those are the states that were stable in r²SCAN or might become so, and the hybrid hasn't tested any other charge. The valence-band top is the perfect cell's highest level, moved by r²SCAN's step from its k-point to the true top, and the gap of 2.5 eV is HSE06's by our DFT code.", "The study in r²SCAN has these doubts. The closed shell at a charge of +1 came out unstable beside a stable open one, from whose structure it wasn't started. So a lower form or spin of it may have been missed, and its energy and levels aren't settled. The hybrid ran only on its structures, so a level beside a charge of +1 isn't settled here either.", "As the Fermi level rises through the gap, the defect's charge seems to go from +2 to −1. (+2/−1) isn't settled, and came out 0.41 eV above the valence-band top and 2.06 eV below the conduction-band bottom. It takes more than one electron at once, but there the charge +1 lies 0.04 eV higher and 0 lies 0.06 eV higher, so near that a negative U isn't shown.", "Counting from the valence-band top, the study from r²SCAN's energies, in the same gap, has (+2/0) unsettled at 0.20 eV; (0/−1) at 0.55 eV. That study's energy at a charge of 0 isn't plain r²SCAN's, whose self-interaction tends to spread a carrier. The trapped hole's energy is taken from its orbital, as calculated in the same structure without that carrier. Not all of that study's levels are settled.", "At a charge of −1, it has 4 Y at 2.30 to 2.35 Å, where S had 4 Y at 2.71 to 2.81 Å. At a charge of +2, with one unpaired electron and 68% of the atoms' spin on one N, it has 1 S at 1.70 Å and 2 Y at 2.30 Å, where S had 4 Y at 2.71 to 2.81 Å (of which 2 Y are now 3.32 to 4.75 Å away), and lies 1.9 Å off the site.", "With self-interaction taken out, the study in r²SCAN traps a hole 0.55 eV from the valence-band top, at a charge of 0. Methods can differ by half an eV or more on such a carrier, even on one structure.", "HSE06 often makes so wide a gap too narrow, by a few tenths of an eV or, in the widest, by over 2 eV, so levels may lie further from one edge or both than is given, and one just inside the true gap may be missed.", "The remaining notes are on the crystal's structure and ground state.", "Learned potentials relaxed some other structures of this formula and put them higher, and DFT didn't calculate them, so one may still be lower."]}, "run_times": {"this_property": ["Our DFT code, r²SCAN single point (28 atoms, 20 k-points): 20 s on 4 vCPUs (AMD EPYC).", "Our DFT code, HSE06 single point (28 atoms, 24 k-points): 3.9 min on 32 vCPUs (AMD EPYC).", "Our DFT code, r²SCAN single point with band energies (28 atoms, 32 k-points, bands at 4 k-points): 10 s on 16 vCPUs (AMD EPYC).", "Our DFT code, r²SCAN DFPT Γ-point phonons, permittivity and Born charges with their ground state (28 atoms, 24 k-points, further k-points of its own for the field's response): 3.6 min on 16 vCPUs (AMD EPYC).", "pydefect, finite-size charge corrections, 29 runs: 2 to 5 s each on 4 vCPUs, summing to 71 s.", "Its runs, timed or not, include those on the perfect crystal, and the semilocal search for the defect's structures."]}}